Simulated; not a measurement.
{"formula": "KCdB3O6", "space_group": "C2/c", "property": "Bader charges", "method": {"name": "r²SCAN, with Bader's analysis of the density", "program": "our DFT code", "known_error": "In our tests on over 100 crystals, our DFT code's and VASP's mean charges of an element differed by 0.01 e in the median, and by about 0.3 e at most, in perchlorates, where our DFT code's match a calculation with all the electrons."}, "notes": ["Sites are numbered by element in the order of the structure's list, and are given only where an element's atoms differ by 0.05 e or more.", "A Bader charge is not an oxidation state: in a salt it's usually smaller, and in an alloy it also counts how the atoms share the space.", "Our own script averages the atoms' charges, and gives any maximum of the density on a bond between two like atoms of a non-metal or metalloid to those atoms.", "The remaining notes are on the crystal's structure and ground state.", "The gap in r²SCAN is typically 20 to 30% too narrow, by our tests."], "values": {"mean_charges_e": {"K": 0.89, "Cd": 1.38, "B": 2.41, "O": -1.58}, "charges_of_unlike_sites_e": {"O1": -1.65, "O2": -1.65, "O3": -1.51, "O4": -1.53, "O5": -1.52, "O6": -1.65}, "mean_basin_volumes_Å3": {"K": 19.7, "Cd": 16.4, "B": 1.6, "O": 16.9}}, "structure": {"cell": {"a": 7.203, "b": 13.276, "c": 12.466, "beta": 106.78}, "sites": [["K", "8f", 0.0767, 0.2427, 0.1314], ["Cd", "8f", 0.0523, 0.426, 0.6226], ["B", "8f", 0.1233, 0.1928, 0.6262], ["B", "8f", 0.1562, 0.0789, 0.9118], ["B", "8f", 0.1717, 0.0113, 0.6561], ["O", "8f", 0.0294, 0.0018, 0.3799], ["O", "8f", 0.0774, 0.1752, 0.9119], ["O", "8f", 0.1521, 0.4333, 0.0615], ["O", "8f", 0.1999, 0.2833, 0.6277], ["O", "8f", 0.2105, 0.432, 0.8166], ["O", "8f", 0.2431, 0.1094, 0.6631]], "relaxed_in": "r²SCAN", "starting_structure": "a measured one from the Crystallography Open Database"}, "ground_state": {"method": "r²SCAN", "program": "our DFT code", "energy_above_hull_meV_per_atom": 15, "magnetic_order": "none"}, "run_times": {"this_property": ["Our DFT code, r²SCAN single point with Bader charges (44 atoms, 75 k-points): 26 s on 16 vCPUs (AMD EPYC)."]}}